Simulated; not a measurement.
{"formula": "Y2Pt4InAl3", "space_group": "P-4m2", "property": "plasma frequency and Fermi velocity", "method": {"name": "r²SCAN", "program": "The DFT code and BoltzTraP2 26.3.1", "known_error": "In our tests on 28 metals, its plasma frequencies missed the measured ones by 13% in the median and were mostly too high, most of all in the magnets Fe and FeSn, at 1.7 and 2.6 times the measured."}, "notes": ["BoltzTraP2 interpolated the bands from 693 irreducible k-points. The sums over the Fermi surface are at 300 K, without spin–orbit coupling. The plasma frequency is Drude's, unscreened. All electrons are taken to have one mean free path λ, which isn't calculated. Correlations that make electrons heavier are left out."], "values": {"plasma_frequency_eV": 4.13, "rms_fermi_velocity_1e5_m_per_s": 4.8, "resistivity_times_mean_free_path_1e-16_ohm_m2": 15.3, "lowest_plasma_frequency_eV": 2.44, "highest_plasma_frequency_eV": 4.76, "resistivity_times_mean_free_path_along_best_axis_1e-16_ohm_m2": 11.4, "resistivity_times_mean_free_path_along_worst_axis_1e-16_ohm_m2": 47.2}, "structure": {"cell": {"a": 4.152, "c": 10.978}, "sites": [["Y", "2g", 0, 0.5, 0.2483], ["Pt", "1a", 0, 0, 0], ["Pt", "1b", 0.5, 0.5, 0], ["Pt", "2g", 0, 0.5, 0.6533], ["In", "1c", 0.5, 0.5, 0.5], ["Al", "1d", 0, 0, 0.5], ["Al", "2g", 0, 0.5, 0.8736]], "relaxed_in": "r²SCAN", "starting_structure": "a calculated one from the Alexandria database"}, "ground_state": {"method": "r²SCAN", "program": "dft", "energy_above_hull_meV_per_atom": 68, "magnetic_order": "none"}, "notes_on_the_results": {"notes": ["The plasma frequency is 4.76 eV in the ab plane and 2.44 along c, with a root mean square of 4.13. On their own k-mesh, these sums have 0.54 states per eV and atom at the Fermi level.", "The resistivity times λ is 11.4 × 10⁻¹⁶ Ω m² in the ab plane and 47.2 along c, with a harmonic mean of 15.3."]}, "run_times": {"this_property": ["r²SCAN single point with band energies (10 atoms, 256 k-points, bands at 50 k-points): 25 s on 4 vCPUs (AMD EPYC).", "r²SCAN single point with band energies, 6 runs (10 atoms, 256 k-points): from 13 s (bands at 115 k-points) to 25 s (bands at 320 k-points) on 16 vCPUs (AMD EPYC), summing to 2.0 min.", "BoltzTraP2, band interpolation and Boltzmann transport, 4 runs (10 atoms, 9 bands): from 5 s (50 irreducible k-points) to 7 s (693 irreducible k-points) on 4 vCPUs (AMD EPYC), summing to 23 s.", "Together these used 35 vCPU-minutes."]}}